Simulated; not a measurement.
{"formula": "Cs8As2Se", "space_group": "Immm", "property": "orbital make-up of the electronic states", "method": {"name": "r²SCAN+rVV10, with Löwdin's projections of the states", "program": "our DFT code", "known_error": "In our tests on 61 crystals, our DFT code and VASP agreed within 0.05 eV on a centre and 1 point on a share nine times in ten, but another choice of orbitals often changes a share by 10 to 60% of itself, and typically moves a centre by 0.1 eV, or by 0.3 for an early metal's d and 0.7 for a metal's p."}, "notes": ["Our DFT code projects the states on free atoms' orbitals, made orthogonal by Löwdin's method, and our own script averages over energy, so counts and shares are approximate.", "A shell's centre is the mean energy of the middle 80% of its filled states, over all its element's atoms, and its marks are the means around their 10% and 90% points. Its count includes its share of the bonds, so a formally empty shell has one too.", "Energies are from the valence-band top, and states are counted down to −17 eV. A shell may have gaps between its marks, so its centre is a mean and needn't be a level. Weight in a distant band can pull a mark far out, and the centre too.", "The shares of the highest filled and the lowest empty state are means over any states that are degenerate with them. Those within 0.3 eV can differ, since a flatter band nearby can outweigh that state.", "The empty d shell of Cs isn't projected on, so the other atoms' shares take in part of that weight.", "These states are calculated without spin–orbit coupling, which would split Cs 5p and Se 4p."], "caution": "Some of these results are doubtful; see the notes after them.", "values": {"filled_shells": {"Cs 5p": {"electrons_per_atom": 5.9, "centre_eV": -10.1, "lower_mark_eV": -11.0, "upper_mark_eV": -9.4}, "As 4s": {"electrons_per_atom": 1.8, "centre_eV": -8.29, "lower_mark_eV": -9.5, "upper_mark_eV": -8.2}, "As 4p": {"electrons_per_atom": 4.8, "centre_eV": -0.35, "lower_mark_eV": -0.6, "upper_mark_eV": -0.2}, "Se 4p": {"electrons_per_atom": 5.4, "centre_eV": -2.04, "lower_mark_eV": -2.2, "upper_mark_eV": -1.9}}, "shares_within_0.3_eV_of_the_valence_band_top_percent": {"As 4p": 84, "Se 4p": 1, "the rest": 16}, "shares_within_0.3_eV_of_the_conduction_band_bottom_percent": {"As 4s": 5, "As 4p": 4, "Se 4p": 1, "the rest": 90}, "shares_of_the_highest_filled_state_percent": {"As 4p": 89, "the rest": 11}, "shares_of_the_lowest_empty_state_percent": {"As 4s": 6, "As 4p": 1, "the rest": 93}}, "structure": {"cell": {"a": 6.02, "b": 8.684, "c": 18.138}, "sites": [["Cs", "4g", 0, 0.2723, 0], ["Cs", "4i", 0, 0, 0.1795], ["Cs", "8l", 0, 0.2329, 0.3506], ["As", "4j", 0.5, 0, 0.3181], ["Se", "2b", 0, 0.5, 0.5]], "relaxed_in": "r²SCAN+rVV10", "starting_structure": "a calculated one from the Alexandria database"}, "ground_state": {"method": "r²SCAN+rVV10", "program": "our DFT code", "energy_above_hull_meV_per_atom": 3, "magnetic_order": "none"}, "notes_on_the_results": {"notes": ["The highest energy at which Cs 5p holds most of the states is −9.30 eV, and the next band begins 0.90 eV above that.", "The rest of the states lies in shells that aren't named, such as most elements' outer s, or in no orbital, as between the atoms. At the conduction-band bottom it is so large that the named shells are a poor description. Most metals' empty p shells aren't projected on, so their neighbours' counts and shares take in part of that weight.", "The remaining notes are on the crystal's structure and ground state.", "At its size, the gap in r²SCAN+rVV10 is typically 20 to 40% too narrow, by our tests, and can be under half the real one."]}, "run_times": {"this_property": ["Our DFT code, r²SCAN+rVV10 single point with density of states (11 atoms, 5×5×5 k-mesh, 10×10×10 k-mesh for the density of states): 73 s on 16 vCPUs (Intel Xeon)."]}}